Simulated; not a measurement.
{"formula": "Sr2DyBiO6", "space_group": "R-3", "property": "relaxed structure and formation energy", "method": {"name": "r²SCAN", "program": "our DFT code", "known_error": "On compounds of trivalent lanthanides with 4f in the core in our tests, it missed measured volumes by 1.5% and five formation enthalpies by 0.1 eV per atom on average. Its competing phases and elements may have used any of our builds. Put on one zero, their energies agreed within 0.13 meV per atom in nine of ten, but about one magnetic run in fifty ended in another state."}, "notes": ["A learned potential took the relaxation's first steps, and DFT finished it. No distortion of lower symmetry was looked for, except any that an order of spins or orbitals brings, so the crystal may be unstable against one.", "The values with spin–orbit coupling rest on a further run, with no atom moved. All the others leave it out. In our tests on four compounds of Pb, formation energies lay 0.12 eV per atom below measured enthalpies on average without the coupling, and 0.03 below with it.", "The hull is built from a list of measured and predicted phases of these elements, in the same method. Most of those were relaxed by a learned potential and then loosely by DFT, which in a few left the potential's cell as it was.", "Through its 9 O, Sr shares faces with 1 Dy and 1 Bi, edges with 6 Sr, 3 Dy and 3 Bi, and corners with 6 Sr. Through its 6 O, Dy shares faces with 2 Sr, edges with 6 Sr, and corners with 6 Bi. Through its 6 O, Bi shares faces with 2 Sr, edges with 6 Sr, and corners with 6 Dy.", "Dy is calculated as trivalent, with its 4f electrons held in the core, so their moment and levels are left out. Its PAW file is pslibrary's, regenerated with an added f projector that was set by agreement with VASP.", "Holding 4f in the core leaves false steps in formation energy from one lanthanide to the next. In our tests against measurement, and relative to La₂O₃, the sesquioxides in plain r²SCAN are bound too weakly by 0.4 eV for each Pr, 0.25 for Nd and 0.1 for Sm, and too strongly by up to 0.1 for Tb to Er and 0.2 for Tm. Gd's and Lu's, with 4f in the valence, are 0.15 and 0.2 too weak on that scale. The steps are smaller in alloys. The energy above the hull mostly cancels these steps. A frozen 4f shell overstates the lanthanides' contraction. In our r²SCAN tests against measured cells, insulators' volumes were typically 2% too large with Pr or Nd and 1 to 2% too small with Dy to Tm, against 0.5% too large with Y, La or Lu.", "The gap in r²SCAN is usually too narrow, but the 4f levels that are left out, above all Pr's and Tb's, can really lie inside a wide gap, and make the real one narrower still.", "Its values with spin–orbit coupling are our DFT code's without it, plus the changes that VASP finds in r²SCAN, since our DFT code can't add it with our PAW files that hold 4f electrons in the core."], "values": {"formation_energy_eV_per_atom": -2.664, "energy_above_hull_meV_per_atom": 16, "band_gap_eV": 2.89, "gap_is_direct": false, "least_direct_gap_eV": 2.97, "density_g_per_cm3": 7.14, "volume_Å3_per_atom": 14.95, "magnetic_order_without_4f_moments": "none", "formation_energy_with_spin_orbit_eV_per_atom": -2.623, "band_gap_with_spin_orbit_eV": 2.9, "least_direct_gap_with_spin_orbit_eV": 2.99, "dimensions_of_bonding": 3, "is_polar": false, "nearest_neighbours_Å": {"Bi–O": 2.1, "Dy–O": 2.23, "Sr–O": 2.51}, "neighbours": {"Sr": "9 O (3 at 2.51, 3 at 2.88 and 3 at 3.12 Å) [3 more O at 3.49 Å]", "Dy": "6 O at 2.23 Å [DyO₆ octahedron, angles 86 to 94°]", "Bi": "6 O at 2.10 Å [BiO₆ octahedron]", "O": "1 Bi at 2.10 Å, 1 Dy at 2.23 Å and 3 Sr (1 at 2.51, 1 at 2.88 and 1 at 3.12 Å)"}, "shortest_distances_of_other_pairs_Å": {"Sr–Bi": 3.51, "Sr–Dy": 3.63}, "lowest_mixture_of_other_formulas": [{"formula": "Sr4Bi2O9", "space_group": "P2_1/c", "share_of_atoms": 0.75, "formation_energy_eV_per_atom": -2.206, "structure_is_by_analogy": true}, {"formula": "Dy2O3", "space_group": "Ia-3", "share_of_atoms": 0.25, "formation_energy_eV_per_atom": -3.911, "structure_is_from": "the Materials Project"}], "energy_above_that_mixture_meV_per_atom": -32}, "structure": {"cell": {"a": 5.992, "c": 14.423}, "sites": [["Sr", "6c", 0, 0, 0.2564], ["Dy", "3a", 0, 0, 0], ["Bi", "3b", 0, 0, 0.5], ["O", "18f", 0.0161, 0.4261, 0.25]], "relaxed_in": "r²SCAN", "before_relaxation": {"source": "a calculated one from the Open Quantum Materials Database", "space_group": "R-3", "cell": {"a": 6, "c": 14.475}, "sites": [["Sr", "6c", 0, 0, 0.2582], ["Dy", "3a", 0, 0, 0], ["Bi", "3b", 0, 0, 0.5], ["O", "18f", 0.0156, 0.423, 0.2509]]}}, "notes_on_the_results": {"notes": ["The formation energy is relative to fcc Sr (ferromagnetic in r²SCAN, unlike the real metal; the moments lower that metal by about 8 meV per Sr atom), hcp Dy (taken without spin, though weak 5d moments would lower that metal by about 20 meV per atom in r²SCAN with 4f frozen), rhombohedral Bi and O₂ molecules.", "The crystal lies 16 meV per atom above another structure of this formula, one from the Materials Project in space group P2_1/c. That structure has a formation energy of −2.680 eV per atom and 14.8 Å³ per atom, and is listed with 20 atoms in its primitive cell. On its own mesh of k-points, that structure's gap is 2.8 eV in r²SCAN.", "No moments survive from a start with parallel spins.", "The band gap is indirect, from the zone-boundary point k = (0.5, 0, 0.5) to the zone-boundary point k = (0, 0.5, 1). The least direct gap lies at the zone-boundary point k = (0, 0.5, 1). Here k is in the reciprocal axes of the conventional cell.", "In VASP's r²SCAN, the gap with spin–orbit coupling is 2.90 eV, against 2.89 eV without it."]}, "run_times": {"relaxation_and_ground_state": ["The learned potential PET-OMat, first guess at the structure, which DFT may not use (10 atoms): 10 s on 4 vCPUs (AMD EPYC).", "Our DFT code, r²SCAN single point, 2 runs (10 atoms): 18 s (4×4×4 k-mesh, spin-polarised) and 21 s (7×7×7 k-mesh) on 4 vCPUs (Intel Xeon).", "Our DFT code, r²SCAN relaxation (10 atoms, 4×4×4 k-mesh, 5 steps): 17 s on 4 vCPUs (Intel Xeon).", "Our DFT code, r²SCAN single point with band energies, 2 runs (10 atoms, 4×4×4 k-mesh): 10 s (bands at 48 k-points) and 30 s (bands at 81 k-points) on 4 vCPUs (Intel Xeon)."]}}